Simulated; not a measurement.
{"formula": "La3Se4", "space_group": "I-43d", "property": "the elastic constants, and the bulk, shear and Young's moduli, in HSE06", "method": {"name": "small strains in HSE06, starting from the crystal as relaxed in HSE06", "program": "dft", "run_in": "HSE06", "as_run": ["The DFT code strained the relaxed crystal in HSE06. Its stresses are corrected for a coarse k-mesh by runs of r²SCAN. r²SCAN has next to no gap there, so that correction is rough."], "in_general": "The crystal is relaxed in HSE06, with D3 dispersion if its ground state is in HSE06+D3 or has layers, chains or molecules, and strained slightly along each independent direction, in its magnetic order. Each cell's atoms are relaxed on a coarse k-mesh, and r²SCAN's change of stress on a fine one corrects for that, except in magnetic, correlated or nearly gapless insulators. The moduli are Hill's means at 0 K. The DFT code relaxes the crystal and each strained cell's atoms, and gives the stresses. Our own scripts combine them and fit the constants.", "caveats": ["Those differ slightly, which adds to the error of any difference between the runs, and can by itself fail a check."]}, "caution": "Some of these results are doubtful; see the notes after them.", "values": {"bulk_modulus_in_HSE06_in_GPa": 72, "shear_modulus_in_HSE06_in_GPa": 22, "Young's_modulus_in_HSE06_in_GPa": 61}, "structure": {"cell": {"a": 9.061}, "sites": [["La", "12a", 0.375, 0, 0.25], ["Se", "16c", 0.0746, 0.0746, 0.0746]], "relaxed_in": "HSE06", "starting_structure": "a measured one from the Crystallography Open Database"}, "notes_on_the_results": {"notes": ["The DFT code strained the relaxed crystal in HSE06. Its stresses are corrected for a coarse k-mesh by runs of r²SCAN. r²SCAN has next to no gap there, so that correction is rough.", "Elastic constants in GPa (atoms relaxed under strains of about 2%): C₁₁ = 99.0, C₁₂ = 58.2, C₄₄ = 24.0.", "A polycrystal, by Hill's mean: bulk modulus 71.8 GPa, shear modulus 22.5 GPa, Young's modulus 61.1 GPa, Poisson's ratio 0.36.", "A strain moves atoms by up to 0.10 Å, so a constant may depend on the strain's size.", "With 64 k-points on the coarse mesh in place of 27, the bulk and shear moduli are 71.8 and 22.7 GPa, and single strains' stiffnesses move by up to 2%.", "Held at the hybrid's lattice and not its own, and with its atoms relaxed, r²SCAN gives a bulk modulus of 73.3 GPa and a shear modulus of 26.7 GPa."], "on_the_method": {"caveats": ["With 64 k-points on the coarse mesh in place of 27, the bulk and shear moduli are 71.8 and 22.7 GPa, and single strains' stiffnesses move by up to 2%."]}}, "run_times": {"this_calculation": ["r²SCAN relaxation in a fixed cell for the elastic constants, 3 runs (14 atoms, 8×8×8 k-mesh): from 35 s (3 steps) to 7.8 min (7 steps) on 16 vCPUs, summing to 11 min.", "HSE06 relaxation in a fixed cell for the elastic constants, 2 runs (14 atoms, 3×3×3 k-mesh): 3.6 min (4 steps) and 7.3 min (5 steps) on 16 vCPUs.", "r²SCAN single point for the elastic constants, 4 runs (14 atoms): from 15 s (3×3×3 k-mesh) to 25 s (4×4×4 k-mesh) on 4 vCPUs (Intel Xeon), summing to 79 s.", "r²SCAN single point for the elastic constants, 2 runs (14 atoms, 8×8×8 k-mesh): 29 to 82 s each on 16 vCPUs.", "HSE06 single point for the elastic constants (14 atoms, 4×4×4 k-mesh): 2.5 min on 32 vCPUs (AMD EPYC).", "HSE06 single point for the elastic constants (14 atoms, 4×4×4 k-mesh): 6.2 min on 16 vCPUs (AMD EPYC).", "Together these used 9.5 vCPU-hours."]}}